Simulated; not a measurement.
{"formula": "SbO2", "space_group": "Pna2_1", "property": "relaxed structure and ground state", "method": {"name": "PBE", "program": "dft", "in_general": "The crystal is relaxed with density functional theory in a plane-wave PAW code, using PBE, a GGA functional, with spin. DFT starts from a learned potential's guess (PET-MAD or PET-OMat) where that lies near the starting structure, and from the starting structure too where the guess goes far. A few collinear magnetic orders are tried wherever a moment survives, and the relaxation keeps the starting symmetry unless such an order lowers it. All this is at 0 K, for perfectly ordered crystals, without zero-point energy, spin–orbit coupling, a Hubbard U or long-range dispersion forces.", "caveats": ["This is the usual orthorhombic Sb₂O₄. An early report has it as cubic."]}, "values": {"volume_Å3_per_atom": 13.63, "density_g_per_cm3": 6.24, "formation_energy_eV_per_atom": -1.307, "band_gap_eV": 1.93, "least_direct_gap_eV": 1.93, "magnetic_order": "none"}, "structure": {"cell": {"a": 5.566, "b": 4.911, "c": 11.969}, "sites": [["Sb", "4a", 0.0176, 0.0387, 0], ["Sb", "4a", 0.1335, 0.501, 0.2488], ["O", "4a", 0.0821, 0.7907, 0.8085], ["O", "4a", 0.1572, 0.6666, 0.406], ["O", "4a", 0.1397, 0.2847, 0.689], ["O", "4a", 0.1805, 0.3387, 0.0943]], "relaxed_in": "PBE", "starting_structure": "a measured one from the Crystallography Open Database", "before_relaxation": {"space_group": "Pna2_1", "cell": {"a": 5.434, "b": 4.809, "c": 11.779}, "sites": [["Sb", "4a", 0.0225, 0.0358, 0], ["Sb", "4a", 0.1273, 0.5008, 0.2483], ["O", "4a", 0.0822, 0.7979, 0.8052], ["O", "4a", 0.1482, 0.668, 0.4076], ["O", "4a", 0.1512, 0.2946, 0.6912], ["O", "4a", 0.1825, 0.3428, 0.0952]]}}, "measured": ["Measured at an unlisted temperature: a = 5.434 Å, b = 4.809 Å and c = 11.779 Å (Amador et al., Inorganic Chemistry, 1988; COD 9012516). The relaxed volume is 6.3% larger. In the measured cell, the relaxed fractional coordinates put every atom within 0.09 Å of its measured place."], "notes_on_the_results": {"notes": ["Relaxed SbO₂: space group Pna2_1, 24 atoms in the primitive cell, 13.63 Å³ per atom, 6.24 g/cm³", "Neighbours: Sb1 has 6 O (4 at 2.07 to 2.27 and 2 at 2.62 to 2.90 Å) [1 more O at 3.21 Å]. Sb2 has 6 O at 1.98 to 2.05 Å [SbO₆ octahedron, angles 80 to 100°]. O1 has 3 Sb (1 at 2.00, 1 at 2.02 and 1 at 2.62 Å, the nearest two 135° apart). O2 has 3 Sb (1 at 2.05, 1 at 2.08 and 1 at 2.22 Å). O3 has 3 Sb (1 at 1.98, 1 at 2.01 and 1 at 2.90 Å, the nearest two 136° apart). O4 has 3 Sb (1 at 2.03, 1 at 2.07 and 1 at 2.27 Å). The shortest Sb–Sb distance is 3.47 Å.", "Formation energy: −1.307 eV per atom, from rhombohedral Sb (space group R-3m) and O₂ molecules.", "Magnetism: no moments survive from a start with parallel spins.", "Band gap (PBE): 1.93 eV, direct, at a point near k = (0, 0, 0.22). The valence bands are as high at Γ, to within 0.01 eV. Here k is in the reciprocal axes of the conventional cell."]}, "run_times": {"this_calculation": ["PBE single point, 2 runs (24 atoms): 35 s (32 k-points, spin-polarised) and 37 s (120 k-points) on 4 vCPUs (AMD EPYC).", "PBE relaxation (24 atoms, 32 k-points, 8 steps): 50 s on 4 vCPUs (AMD EPYC).", "PBE single point with band energies (24 atoms, 24 k-points, bands at 70 k-points): 11 s on 16 vCPUs (AMD EPYC).", "PBE single point with band energies, 2 runs (24 atoms, 24 k-points): 12 s (bands at 8 k-points) and 14 s (bands at 13 k-points) on 4 vCPUs (AMD EPYC).", "Together these used 13 vCPU-minutes."]}}